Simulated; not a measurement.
{"formula": "C8H12Cl2N6O4", "space_group": "C2/c", "property": "spin–orbit splittings at the band edges", "method": {"name": "r²SCAN with spin–orbit coupling", "program": "dft", "known_error": "In our tests on 11 semiconductors with no atom heavier than tellurium, r²SCAN's split-off energies were typically 5% under the measured ones (in Carrier and Wei, arXiv:cond-mat/0403409), while its gaps are usually too narrow, and its spin splittings have had only one test against measurement (Sakano et al., arXiv:1205.3005)."}, "notes": ["The bands, and so the gap, were made self-consistent with spin–orbit coupling, with no atom moved.", "The crystal has an inversion, which with time reversal keeps every level twofold, so no band's spins are split.", "Coordinates of k are in the reciprocal axes of the conventional cell."], "caution": "The crystal's structure or ground state is in some doubt; see the notes after the results.", "values": {"r²SCAN_gap_without_the_coupling_eV": 1.7, "r²SCAN_gap_with_the_coupling_eV": 1.7, "valence_top_at": "near k = (0.09, 0.2, −0.01)", "conduction_bottom_at": "Γ", "valence_spin_splitting_meV": 0, "valence_spin_splitting_coefficient_α_eV_Å": 0, "conduction_spin_splitting_meV": 0, "conduction_spin_splitting_coefficient_α_eV_Å": 0}, "structure": {"cell": {"a": 19.393, "b": 3.617, "c": 18.333, "beta": 115.85}, "sites": [["C", "8f", 0.0164, 0.1328, 0.0789], ["C", "8f", 0.0578, 0.1911, 0.4826], ["C", "8f", 0.0754, 0.0444, 0.5678], ["C", "8f", 0.1875, 0.3204, 0.8524], ["H", "8f", 0.0809, 0.1013, 0.7928], ["H", "8f", 0.0974, 0.3633, 0.88], ["H", "8f", 0.175, 0.1587, 0.7398], ["H", "8f", 0.2145, 0.463, 0.462], ["H", "8f", 0.2133, 0.0813, 0.5723], ["H", "8f", 0.2317, 0.2384, 0.1875], ["O", "8f", 0.1104, 0.3555, 0.4742], ["O", "8f", 0.1417, 0.0941, 0.6221], ["N", "8f", 0.1158, 0.2574, 0.84], ["N", "8f", 0.2122, 0.2202, 0.798], ["N", "8f", 0.2353, 0.4801, 0.9214], ["Cl", "8f", 0.0379, 0.298, 0.1756]], "relaxed_in": "r²SCAN+rVV10", "starting_structure": "a measured one from the Crystallography Open Database"}, "ground_state": {"method": "r²SCAN+rVV10", "program": "dft", "energy_above_hull_meV_per_atom": 182, "magnetic_order": "none"}, "notes_on_the_results": {"notes": ["Without the coupling, neither edge is a threefold level that lies clear of the other bands, so no split-off energy is given.", "The remaining notes are on the crystal's structure and ground state.", "In our tests on crystals of molecules, so narrow a gap in r²SCAN+rVV10 was typically 25 to 40% narrower than HSE06's, which may itself be too narrow."]}, "run_times": {"this_property": ["r²SCAN single point, 2 runs (64 atoms): 16 s (40 k-points) and 44 s (80 k-points) on 16 vCPUs (Intel Xeon).", "r²SCAN single point with band energies, 2 runs (64 atoms, 40 k-points): 21 s (bands at 35 k-points) and 33 s (bands at 14 k-points) on 16 vCPUs (Intel Xeon).", "r²SCAN+SOC single point with band energies (64 atoms, 40 k-points, with a search for the band edges over many further k-points): 52 s on 16 vCPUs (Intel Xeon).", "Together these used 44 vCPU-minutes."]}}